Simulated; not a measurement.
{"formula": "CaZn3F8", "space_group": "Cm", "property": "Raman spectrum", "method": {"name": "harmonic modes at Γ, from force constants, Born charges and Raman tensors by perturbation theory in r²SCAN, with Placzek's formula for a powder's areas at 532 nm and 300 K, off resonance", "program": "The DFT code, with our own scripts for the modes, their symmetries and their areas", "known_error": "In our tests on 40 insulators, half of 110 measured Raman lines were met within 1.4%, and nine in ten within 7%; the line of largest area was the one that is measured strongest in 8 of 10 crystals (whose spectra we took from memory), and no efficiency was set against a measured one."}, "notes": ["Strongest means of largest area. Widths aren't calculated, and a narrow line may stand taller.", "Only a few kinds of bond are examined in naming a mode's motion, so it may also stretch others.", "Stability away from Γ wasn't calculated.", "The remaining notes are on the crystal's structure and ground state.", "The gap of a halide in r²SCAN is typically 25 to 35% too narrow, by our tests."], "values": {"lines_allowed_by_symmetry": 33, "strongest_line_cm-1": 97, "strongest_line_percent_of_area": 20, "strongest_line_efficiency_1e-9_per_cm_per_sr": 5.5, "total_efficiency_1e-9_per_cm_per_sr": 27, "lines": [{"frequency_cm-1": 83, "symmetry": "A′", "area_percent_of_strongest": 17, "kinetic_energy_and_motion": "Zn 61%, F 36%"}, {"frequency_cm-1": 88, "symmetry": "A″", "area_percent_of_strongest": 13, "kinetic_energy_and_motion": "Zn 66%, F 33%"}, {"frequency_cm-1": 93, "symmetry": "A″", "area_percent_of_strongest": 5, "kinetic_energy_and_motion": "F 80%, Zn 17%"}, {"frequency_cm-1": 97, "symmetry": "A′", "area_percent_of_strongest": 100, "kinetic_energy_and_motion": "F 74%, Zn 19%"}, {"frequency_cm-1": 116, "symmetry": "A″", "area_percent_of_strongest": 5, "kinetic_energy_and_motion": "Zn 45%, F 30%, Ca 25%"}, {"frequency_cm-1": 124, "symmetry": "A′", "area_percent_of_strongest": 22, "kinetic_energy_and_motion": "F 40%, Zn 38%, Ca 22%"}, {"frequency_cm-1": 140, "symmetry": "A′", "area_percent_of_strongest": 4, "kinetic_energy_and_motion": "F 78%, Zn 18%"}, {"frequency_cm-1": 149, "symmetry": "A″", "area_percent_of_strongest": 3, "kinetic_energy_and_motion": "F 85%"}, {"frequency_cm-1": 151, "symmetry": "A′", "area_percent_of_strongest": 20, "kinetic_energy_and_motion": "F 69%, Ca 20%"}, {"frequency_cm-1": 154, "symmetry": "A″", "area_percent_of_strongest": 15, "kinetic_energy_and_motion": "Zn 40%, Ca 31%, F 29%"}, {"frequency_cm-1": 176, "symmetry": "A′", "area_percent_of_strongest": 19, "kinetic_energy_and_motion": "F 74%, Zn 26%"}, {"frequency_cm-1": 182, "symmetry": "A″", "area_percent_of_strongest": 5, "kinetic_energy_and_motion": "F 68%, Zn 28%"}, {"frequency_cm-1": 200, "symmetry": "A′", "area_percent_of_strongest": 4, "kinetic_energy_and_motion": "Zn 59%, F 31%"}, {"frequency_cm-1": 207, "symmetry": "A′", "area_percent_of_strongest": 26, "kinetic_energy_and_motion": "F 71%, Zn 26%"}, {"frequency_cm-1": 213, "symmetry": "A′", "area_percent_of_strongest": 19, "kinetic_energy_and_motion": "F 70%, Ca 17%"}, {"frequency_cm-1": 218, "symmetry": "A″", "area_percent_of_strongest": 28, "kinetic_energy_and_motion": "F 91%"}, {"frequency_cm-1": 234, "symmetry": "A′", "area_percent_of_strongest": 12, "kinetic_energy_and_motion": "Zn 65%, Ca 24%"}, {"frequency_cm-1": 245, "symmetry": "A′", "area_percent_of_strongest": 21, "kinetic_energy_and_motion": "F 81%, Zn 17%; stretches Zn–F"}, {"frequency_cm-1": 269, "symmetry": "A′", "area_percent_of_strongest": 19, "kinetic_energy_and_motion": "F 69%, Ca 21%"}, {"frequency_cm-1": 281, "symmetry": "A′", "area_percent_of_strongest": 6, "kinetic_energy_and_motion": "F 81%, Zn 18%; stretches Zn–F"}, {"frequency_cm-1": 290, "symmetry": "A′", "area_percent_of_strongest": 8, "kinetic_energy_and_motion": "F 61%, Zn 22%, Ca 18%"}, {"frequency_cm-1": 301, "symmetry": "A′", "area_percent_of_strongest": 13, "kinetic_energy_and_motion": "F 51%, Zn 38%"}, {"frequency_cm-1": 320, "symmetry": "A″", "area_percent_of_strongest": 20, "kinetic_energy_and_motion": "F 74%, Ca 23%"}, {"frequency_cm-1": 323, "symmetry": "A′", "area_percent_of_strongest": 23, "kinetic_energy_and_motion": "F 79%, Zn 19%; stretches Zn–F"}, {"frequency_cm-1": 345, "symmetry": "A′", "area_percent_of_strongest": 7, "kinetic_energy_and_motion": "F 81%, Zn 15%; stretches Zn–F"}, {"frequency_cm-1": 360, "symmetry": "A′", "area_percent_of_strongest": 3, "kinetic_energy_and_motion": "F 85%; stretches Zn–F"}, {"frequency_cm-1": 374, "symmetry": "A″", "area_percent_of_strongest": 3, "kinetic_energy_and_motion": "F 92%; stretches Zn–F"}, {"frequency_cm-1": 405, "symmetry": "A′", "area_percent_of_strongest": 13, "kinetic_energy_and_motion": "F 88%; stretches Zn–F"}, {"frequency_cm-1": 443, "symmetry": "A′", "area_percent_of_strongest": 30, "kinetic_energy_and_motion": "F 97%; stretches Zn–F"}, {"frequency_cm-1": 444, "symmetry": "A″", "area_percent_of_strongest": 6, "kinetic_energy_and_motion": "F 86%; stretches Zn–F"}, {"frequency_cm-1": 473, "symmetry": "A′", "area_percent_of_strongest": 5, "kinetic_energy_and_motion": "F 97%; stretches Zn–F"}, {"frequency_cm-1": 500, "symmetry": "A″", "area_percent_of_strongest": 3, "kinetic_energy_and_motion": "F 91%; stretches Zn–F"}, {"frequency_cm-1": 530, "symmetry": "A′", "area_percent_of_strongest": 2, "kinetic_energy_and_motion": "F 96%; stretches Zn–F"}], "optical_modes_by_where_symmetry_allows_them": {"Raman and infrared": "22A′ + 11A″"}, "mean_electronic_permittivity": 2.24}, "structure": {"cell": {"a": 12.441, "b": 3.9, "c": 6.498, "beta": 95.26}, "sites": [["Ca", "2a", 0, 0, 0], ["Zn", "2a", 0.1715, 0, 0.5673], ["Zn", "2a", 0.282, 0, 0.1366], ["Zn", "2a", 0.4728, 0, 0.5203], ["F", "2a", 0.1365, 0, 0.2487], ["F", "2a", 0.1794, 0, 0.8729], ["F", "2a", 0.3141, 0, 0.462], ["F", "2a", 0.4589, 0, 0.2098], ["F", "2a", 0.4603, 0, 0.8263], ["F", "2a", 0.6403, 0, 0.5563], ["F", "2a", 0.819, 0, 0.0864], ["F", "2a", 0.9989, 0, 0.5697]], "relaxed_in": "r²SCAN", "starting_structure": "a calculated one from the Alexandria database"}, "ground_state": {"method": "r²SCAN", "program": "dft", "energy_above_hull_meV_per_atom": 58, "magnetic_order": "none"}, "notes_on_the_results": {"notes": ["In the vibration at 97 cm⁻¹, with the largest move of an atom taken as 0.1 Å, the first-order changes of length include −0.02 to +0.04 Å for Zn–F (1.96 to 2.21 Å long, and changing most at 2.21) and 0.00 to +0.02 Å for Ca–F (2.23 to 2.46 Å long, and changing most at 2.23).", "For the three strongest lines, the sites with at least 15% of the kinetic energy are: F5 (46%) in the A′ line at 97 cm⁻¹; F5 (26%), F1 (24%), F4 (22%) and F2 (16%) in the A′ line at 443 cm⁻¹; F4 (81%) in the A″ line at 218 cm⁻¹. An element's sites are numbered in the structure's order.", "Polar modes are given at their transverse frequencies, with only the Raman area that is scattered within about 15 cm⁻¹ of those. Their longitudinal and oblique waves scatter at other frequencies, up to 546 cm⁻¹, and are left out of the lines, the total and the shares."]}, "run_times": {"this_property": ["r²SCAN DFPT Γ-point phonons, permittivity and Born charges with their ground state (12 atoms, 60 k-points, further k-points of its own for the field's response): 17 s on 16 vCPUs (AMD EPYC).", "r²SCAN DFPT Raman tensors and χ⁽²⁾ with their ground state (12 atoms, 48 k-points, 144-point k-mesh for the density and further k-points of its own for the field's response): 52 s on 16 vCPUs (Intel Xeon).", "Together these used 18 vCPU-minutes."]}}